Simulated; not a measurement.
{"formula": "Sb5O7I", "space_group": "P2_1/c", "property": "refractive index and optical absorption", "method": {"name": "r²SCAN+rVV10 by independent particles, moved to HSE06's gap, without excitons, local fields, phonons or spin–orbit coupling", "program": "dft", "known_error": "In our tests on 54 crystals with direct gaps over 1.2 eV, it missed the refractive index measured below the gap by 3% on average, while Abbe numbers were about a quarter too high, and absorption near the edge was often only half the measured."}, "notes": ["Local fields would lower the index and the absorption most for light polarised perpendicular to its layers. In our tests on four layered semiconductors, that index less the one within the layers was 0.2 to 0.6 too high, so a large birefringence may be half the real one, and a small one many times too small or of the wrong sign. If p, d or f levels of Sb and I form a band edge, spin–orbit coupling mixes them, which can brighten a weak or forbidden transition, though not one that parity forbids, and can shrink the spread between polarisations.", "The onsets share the error of HSE06's gap. In our tests on 31 oxides and halides of Zn, Cd, Ga, In, Ge, Sn or Sb, HSE06's gap was nearly always narrower than the measured one, by 0.55 eV on average.", "The remaining notes are on the crystal's structure and ground state.", "The gap in r²SCAN+rVV10 is typically 20 to 30% too narrow, by our tests.", "With spin–orbit coupling a gap in r²SCAN+rVV10 is usually too narrow, so it needn't be nearer the real one than the gap without."], "caution": "Some of these results are doubtful; see the notes after them.", "values": {"refractive_index_at_long_wavelengths": 2.23, "electronic_permittivity": 4.98, "refractive_index_at_589_nm": 2.34, "refractive_index_at_589_nm_by_polarisation": {"at 14° from a": 2.32, "along b": 2.32, "at 45° from c": 2.37}, "birefringence_at_long_wavelengths": 0.044, "birefringence_at_589_nm": 0.058, "abbe_number": 16, "onset_of_direct_absorption_at_1_per_μm_eV": 3.73, "onset_above_band_gap_eV": 0.16, "onset_of_direct_absorption_at_10_per_μm_eV": 3.99, "direct_absorption_at_589_nm_per_μm": 0, "efficiency_of_an_ideal_solar_cell_0.5_μm_thick_by_direct_absorption_percent": 0.5}, "measured": ["Measured: refractive index 2.3 (2MC (alpha), n2, second main vibration direction in the a-c plane).", "Measured: refractive index 2.25 (2MC (alpha), n1, first main vibration direction in the a-c plane).", "Measured on Sb5O7I (2MA (beta), Pc): size of the birefringence 0.035 (at 632.8 nm, 298 K, in the a-c plane)."], "structure": {"cell": {"a": 6.77, "b": 12.652, "c": 13.475, "beta": 121.19}, "sites": [["Sb", "4e", 0.0424, 0.2363, 0.0963], ["Sb", "4e", 0.3268, 0.241, 0.4332], ["Sb", "4e", 0.3263, 0.5506, 0.0814], ["Sb", "4e", 0.3308, 0.548, 0.5721], ["Sb", "4e", 0.3441, 0.7438, 0.2581], ["O", "4e", 0.0189, 0.6116, 0.5025], ["O", "4e", 0.102, 0.6709, 0.0418], ["O", "4e", 0.3383, 0.2479, 0.5869], ["O", "4e", 0.3964, 0.6681, 0.4948], ["O", "4e", 0.4578, 0.633, 0.7147], ["O", "4e", 0.4754, 0.6164, 0.004], ["O", "4e", 0.4804, 0.1383, 0.2766], ["I", "4e", 0.0318, 0.0051, 0.7446]], "relaxed_in": "r²SCAN+rVV10", "starting_structure": "a measured one from the Crystallography Open Database"}, "ground_state": {"method": "r²SCAN+rVV10", "program": "dft", "energy_above_hull_meV_per_atom": 4, "magnetic_order": "none"}, "notes_on_the_results": {"notes": ["Every transition is moved up by 0.59 eV, which makes the least direct gap 3.57 eV, as in HSE06. That is also its band gap, to within 0.02 eV.", "The transition across r²SCAN+rVV10's least direct gap, at Γ, is forbidden or nearly so: its Kane energy 2|p|²/m is under 0.01 eV. The first transition at that point whose mean Kane energy is 1 eV or more lies 0.36 eV higher.", "Some polarisation reaches 1 per μm at 3.70 eV, and at 3.81 eV all of them do, a spread of 0.11 eV. The first polarisation lies perpendicular to the bc plane and the last at 15° from c, 73° apart.", "Up to 11 eV, the mean ε₂, smoothed by 0.1 eV, has a peak of 7.5 at 5.2 eV.", "Spin–orbit coupling, which is left out, narrows the least direct gap by 0.19 eV, and may move the onsets by as much.", "The remaining notes are on the crystal's structure and ground state.", "The ground state's band edges weren't searched for again with spin–orbit coupling, so its gap with that may be too wide."]}, "run_times": {"this_property": ["HSE06 single point with band energies (52 atoms, 6 k-points, bands at 7 k-points): 64 s on 32 vCPUs (AMD EPYC).", "r²SCAN+rVV10 single point with independent-particle optics, 2 runs (52 atoms, 24 k-points): 42 s (1 k-point for the optics, 91 empty bands) and 28 min (191 empty bands, k·p interpolation between the k-points) on 16 vCPUs (AMD EPYC).", "Together these used 8.3 vCPU-hours."]}}